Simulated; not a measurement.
{"series": "Loss of Et from BiEtZ2 as a radical, in the gas", "what_changes": "the ligand Z, which stays", "about": "These values are gathered from the members' own records, and the series may have further members that aren't given here. A pair of members is compared in the methods that have both. The methods disagree on it if two put it in opposite orders, each by more than any stated margin, and it's otherwise too close to tell if one is within that margin. Signs are counted likewise. A percentage is null where the mean size is within the margin. Agreement between methods doesn't show that they're right.", "quantities": [{"quantity": "the reaction's enthalpy at 298 K, in kJ/mol", "methods_and_checks": ["Single points, in Gaussian bases, on PBE0-D3(BJ) structures, with shared vibrational and spin–orbit terms. CCSD(T) is in a triple-zeta basis, with MP2's correction to quadruple zeta. A member may never have been made. The check that follows covers only the members that are marked as within it. On 36 measured main-group bond enthalpies (nearly all to H, halogens or alkyls, and none of them to Ga or In), ωB97M-V is off by a mean of 10 kJ/mol (3.1%), and passes the marks that were set beforehand."], "members": [{"member": "BiH2Et (Z = H)", "ωB97M-V": 188.5, "PBE0-D3(BJ)": 186.6, "r²SCAN-D4": 170.1, "ωB97M(2)": 196.8, "CCSD(T)": 194.5}, {"member": "BiMe2Et (Z = Me)", "ωB97M-V": 197.1, "PBE0-D3(BJ)": 193.6, "r²SCAN-D4": 178.0, "ωB97M(2)": 205.7, "CCSD(T)": 203.6}, {"member": "BiEt3 (Z = Et)", "ωB97M-V": 198.0, "PBE0-D3(BJ)": 193.5, "r²SCAN-D4": 177.6, "ωB97M(2)": 205.8, "CCSD(T)": 203.3}, {"member": "BiEtCl2 (Z = Cl)", "ωB97M-V": 197.7, "PBE0-D3(BJ)": 195.1, "r²SCAN-D4": 179.8, "ωB97M(2)": 207.0, "CCSD(T)": 205.7}], "agreement": {"margin": 4.0, "all methods": {"on_each_member's_sign": {"agree": 4, "disagree": 0}, "on_each_pair's_order": {"agree": 3, "disagree": 0, "too_close_to_tell": 3}}, "PBE0-D3(BJ) against ωB97M-V": {"on_each_member's_sign": {"agree": 4, "disagree": 0}, "on_each_pair's_order": {"agree": 3, "disagree": 0, "too_close_to_tell": 3}, "mean_difference": -3.12, "mean_absolute_difference_as_percent_of_the_mean_size": 1.6, "mean_absolute_difference_in_changes_between_members_as_percent_of_their_mean_size": 29.9}, "r²SCAN-D4 against ωB97M-V": {"on_each_member's_sign": {"agree": 4, "disagree": 0}, "on_each_pair's_order": {"agree": 3, "disagree": 0, "too_close_to_tell": 3}, "mean_difference": -18.9, "mean_absolute_difference_as_percent_of_the_mean_size": 9.7, "mean_absolute_difference_in_changes_between_members_as_percent_of_their_mean_size": 28.2}, "ωB97M(2) against ωB97M-V": {"on_each_member's_sign": {"agree": 4, "disagree": 0}, "on_each_pair's_order": {"agree": 3, "disagree": 0, "too_close_to_tell": 3}, "mean_difference": 8.5, "mean_absolute_difference_as_percent_of_the_mean_size": 4.4, "mean_absolute_difference_in_changes_between_members_as_percent_of_their_mean_size": 16.5}, "CCSD(T) against ωB97M-V": {"on_each_member's_sign": {"agree": 4, "disagree": 0}, "on_each_pair's_order": {"agree": 3, "disagree": 0, "too_close_to_tell": 3}, "mean_difference": 6.45, "mean_absolute_difference_as_percent_of_the_mean_size": 3.3, "mean_absolute_difference_in_changes_between_members_as_percent_of_their_mean_size": 29.6}}}, {"quantity": "the length of the bond that breaks, in Å", "methods_and_checks": ["Relaxed in PBE0-D3(BJ), in the DFT code. On 33 measured gas-phase bond lengths, PBE0-D3(BJ) is off by a mean of 0.009 Å (0.5%), and passes the marks that were set beforehand."], "members": [{"member": "BiH2Et (Z = H)", "PBE0-D3(BJ)": 2.263}, {"member": "BiMe2Et (Z = Me)", "PBE0-D3(BJ)": 2.262}, {"member": "BiEt3 (Z = Et)", "PBE0-D3(BJ)": 2.27}, {"member": "BiEtCl2 (Z = Cl)", "PBE0-D3(BJ)": 2.247}]}]}